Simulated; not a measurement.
{"formula": "Y4PtGa12", "space_group": "Im-3m", "property": "electron–phonon coupling and superconductivity", "method": {"name": "Harmonic phonons and their coupling to the electrons by linear response in r²SCAN, without spin–orbit coupling, and then the isotropic Eliashberg equations, with an assumed μ* of 0.13, the conventional value (arXiv:cond-mat/9604124), which we take at the phonons' root mean square energy", "program": "dft", "known_error": "In our tests on 39 superconductors it gave 0.3 to 5.5 times the measured transition temperature, and typically 1.3 times, on 20 its λ was typically 1.5 times the value inferred from experiment, and a few metals that hardly superconduct, or don't, got transitions of up to 12 K."}, "notes": ["The mesh of phonons stands for a supercell 15 Å wide. The electrons' smearing of 0.4 eV, with which the phonons were calculated, can hide a weak charge-density wave. For the sums over the Fermi surface, the phonons and their coupling were interpolated onto a much denser mesh.", "Spin–orbit coupling is left out, which may matter with Pt.", "A transition temperature of zero means that none was found down to 0.1 K."], "structure": {"cell": {"a": 8.573}, "sites": [["Y", "8c", 0.25, 0.25, 0.25], ["Pt", "2a", 0, 0, 0], ["Ga", "12d", 0.25, 0, 0.5], ["Ga", "12e", 0.2982, 0, 0]], "relaxed_in": "r²SCAN", "starting_structure": "a calculated one from the Materials Project"}, "values": {"electron_phonon_coupling_lambda": 0.34, "lambda_by_the_element_that_moves": {"Y": 0.09, "Pt": 0.03, "Ga": 0.23}, "three_lowest_branches_share_of_lambda_percent": 14, "most_strongly_coupled_share_of_the_zone_that_gives_half_of_lambda_percent": 43, "superconducting_temperature_K": 0.0, "superconducting_temperature_at_other_mu_star_K": {"0.10": 0.2, "0.16": 0}, "superconducting_temperature_anisotropic_K": 0.0, "sommerfeld_coefficient_with_phonon_enhancement_mJ_per_K2_per_mol_of_formula_units": 12, "states_of_both_spins_at_fermi_level_per_eV_per_atom": 0.22, "plasma_energy_eV": 3.6, "root_mean_square_fermi_speed_1e6_m_per_s": 0.64, "coupling_weighted_logarithmic_mean_phonon_energy_meV": 14, "coupling_weighted_root_mean_square_phonon_energy_meV": 17, "lambda_times_mean_square_phonon_energy_meV2": 96, "phonon_energy_below_which_half_of_lambda_lies_meV": 16, "highest_phonon_energy_meV": 27}, "ground_state": {"method": "r²SCAN", "program": "dft", "energy_above_hull_meV_per_atom": 0, "magnetic_order": "none"}, "notes_on_the_results": {"notes": ["With an eighth of the points on the mesh for the Fermi surface, λ comes out 2% lower. The density of states on the mesh for the Fermi surface is 6% above the converged one, so λ is probably about as much too high. The figure that is given for the states at the Fermi level is the converged one, and not the mesh's. The phonons' own mesh wasn't refined."]}, "run_times": {"this_property": ["r²SCAN single point, 2 runs (17 atoms): 7 s (3×3×3 k-mesh) and 18 s (7×7×7 k-mesh) on 4 vCPUs (Intel Xeon).", "r²SCAN relaxation (17 atoms, 5×5×5 k-mesh, 2 steps): 8 s on 16 vCPUs (Intel Xeon).", "r²SCAN DFPT electron–phonon coupling with its ground state, Boltzmann resistivity and Eliashberg equations (17 atoms, 4×4×4 k-mesh, 2×2×2 q-mesh, 12×12×12 fine k- and q-mesh): 41 min on 60 vCPUs (Intel Xeon).", "Together these used 41 vCPU-hours."]}}